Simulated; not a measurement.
{"series": "Core levels after adsorption of water and the alcohols, ROH, on bare Ge(100), with buckled dimers (p(2×2))", "what_changes": "the group R", "about": "These values are gathered from the members' own records, and the series may have further members that aren't given here. A pair of members is compared in the methods that have both. The methods disagree on it if two put it in opposite orders, each by more than any stated margin, and it's otherwise too close to tell if one is within that margin. Signs are counted likewise. A percentage is null where the mean size is within the margin. Agreement between methods doesn't show that they're right.", "quantities": [{"quantity": "O 1s binding energy from the clean face's vacuum level, in eV", "methods_and_checks": ["Plane-wave PAW DFT in VASP 6.6.1, as the difference of total energies with and without a core hole, corrected on a surface for the hole's periodic images. Each functional takes the same structure, which r²SCAN+rVV10 in our DFT code relaxed, mostly from a learned potential's proposal. Each element's binding energies are tied to one measured line, so the functionals' agreement on their size shows little, and it's their changes between members that test them. The runs have a frozen core, and on our test molecules r²SCAN's 2p shifts of Al, Si, P and S were on average 6 to 7% larger than all-electron PySCF's, by up to 0.6 eV, and some metals' were off by as large a share or more. A small shift whose initial- and final-state parts nearly cancel can be off by a larger one. A member with unlike atoms of an element gives the sort that its note names. Unless the quantity names an element, that atom can be of another element from one member to the next, as the one that binds comes first. Outside metals each face has its own zero, its vacuum level, so a change of binding energy between faces includes that of their potentials, and spectra wouldn't show it as it stands. Members can differ in their site and coverage, and their own records have the known errors."], "members": [{"member": "H2O", "note": "1s of O in H2O, bonded to 2 H, and to Ge of the surface", "r²SCAN": 539.1, "HSE06": 539.06, "PBEsol": 538.91}, {"member": "MeOH", "note": "1s of O in MeOH, bonded to H and C, and to Ge of the surface; its own record has a doubt. Its energy was slow to settle, probably as electrons drifted into a level that the hole pulls down, so every functional's value may include some or all of that transfer.", "HSE06": 538.94, "PBEsol": 538.88}, {"member": "EtOH", "note": "1s of O in EtOH, bonded to H and C, and to Ge of the surface", "r²SCAN": 538.83, "HSE06": 538.8, "PBEsol": 538.76}, {"member": "iPrOH", "note": "1s of O in iPrOH, bonded to H and C, and to Ge of the surface", "r²SCAN": 538.4, "HSE06": 538.37, "PBEsol": 538.33}]}, {"quantity": "shift of the named atom's line from the free molecule's, in eV", "methods_and_checks": ["Plane-wave PAW DFT in VASP 6.6.1, as the difference of total energies with and without a core hole, corrected on a surface for the hole's periodic images. Each functional takes the same structure, which r²SCAN+rVV10 in our DFT code relaxed, mostly from a learned potential's proposal. Each element's binding energies are tied to one measured line, so the functionals' agreement on their size shows little, and it's their changes between members that test them. The runs have a frozen core, and on our test molecules r²SCAN's 2p shifts of Al, Si, P and S were on average 6 to 7% larger than all-electron PySCF's, by up to 0.6 eV, and some metals' were off by as large a share or more. A small shift whose initial- and final-state parts nearly cancel can be off by a larger one. A member with unlike atoms of an element gives the sort that its note names. Unless the quantity names an element, that atom can be of another element from one member to the next, as the one that binds comes first. Outside metals each face has its own zero, its vacuum level, so a change of binding energy between faces includes that of their potentials, and spectra wouldn't show it as it stands. Members can differ in their site and coverage, and their own records have the known errors."], "members": [{"member": "H2O", "note": "1s of O in H2O, bonded to 2 H, and to Ge of the surface; counted from free H2O's O bonded to 2 H", "r²SCAN": -0.8, "HSE06": -0.84, "PBEsol": -0.99}, {"member": "MeOH", "note": "1s of O in MeOH, bonded to H and C, and to Ge of the surface; counted from free MeOH's O bonded to H and C; its own record has a doubt. Its energy was slow to settle, probably as electrons drifted into a level that the hole pulls down, so every functional's value may include some or all of that transfer.", "HSE06": -0.16, "PBEsol": -0.3}, {"member": "EtOH", "note": "1s of O in EtOH, bonded to H and C, and to Ge of the surface; counted from free EtOH's O bonded to H and C", "r²SCAN": 0.07, "HSE06": 0.04, "PBEsol": -0.07}, {"member": "iPrOH", "note": "1s of O in iPrOH, bonded to H and C, and to Ge of the surface; counted from free iPrOH's O bonded to H and C", "r²SCAN": -0.1, "HSE06": -0.12, "PBEsol": -0.23}]}, {"quantity": "shift from the substrate's own line, of a surface atom that the species has changed, in eV", "methods_and_checks": ["Plane-wave PAW DFT in VASP 6.6.1, as the difference of total energies with and without a core hole, corrected on a surface for the hole's periodic images. Each functional takes the same structure, which r²SCAN+rVV10 in our DFT code relaxed, mostly from a learned potential's proposal. Each element's binding energies are tied to one measured line, so the functionals' agreement on their size shows little, and it's their changes between members that test them. The runs have a frozen core, and on our test molecules r²SCAN's 2p shifts of Al, Si, P and S were on average 6 to 7% larger than all-electron PySCF's, by up to 0.6 eV, and some metals' were off by as large a share or more. A small shift whose initial- and final-state parts nearly cancel can be off by a larger one. A member with unlike atoms of an element gives the sort that its note names. Unless the quantity names an element, that atom can be of another element from one member to the next, as the one that binds comes first. Outside metals each face has its own zero, its vacuum level, so a change of binding energy between faces includes that of their potentials, and spectra wouldn't show it as it stands. Members can differ in their site and coverage, and their own records have the known errors."], "members": [{"member": "H2O", "note": "3d5/2 of surface Ge bonded to 3 Ge, and to O of the species", "r²SCAN": 0.49, "HSE06": 0.56, "PBEsol": 0.43}, {"member": "MeOH", "note": "3d5/2 of surface Ge bonded to 3 Ge, and to O of the species", "r²SCAN": 0.51, "HSE06": 0.57, "PBEsol": 0.45}, {"member": "EtOH", "note": "3d5/2 of surface Ge bonded to 3 Ge, and to O of the species", "r²SCAN": 0.5, "HSE06": 0.56, "PBEsol": 0.45}, {"member": "iPrOH", "note": "3d5/2 of surface Ge bonded to 3 Ge, and to O of the species", "r²SCAN": 0.47, "HSE06": 0.53, "PBEsol": 0.42}], "agreement": {"margin": 0.1, "all methods": {"on_each_member's_sign": {"agree": 4, "disagree": 0}, "on_each_pair's_order": {"agree": 0, "disagree": 0, "too_close_to_tell": 6}}, "HSE06 against r²SCAN": {"on_each_member's_sign": {"agree": 4, "disagree": 0}, "on_each_pair's_order": {"agree": 0, "disagree": 0, "too_close_to_tell": 6}, "mean_difference": 0.0625, "mean_absolute_difference_as_percent_of_the_mean_size": 12.7, "mean_absolute_difference_in_changes_between_members_as_percent_of_their_mean_size": null}, "PBEsol against r²SCAN": {"on_each_member's_sign": {"agree": 4, "disagree": 0}, "on_each_pair's_order": {"agree": 0, "disagree": 0, "too_close_to_tell": 6}, "mean_difference": -0.055, "mean_absolute_difference_as_percent_of_the_mean_size": 11.2, "mean_absolute_difference_in_changes_between_members_as_percent_of_their_mean_size": null}}}, {"quantity": "C 1s binding energy from the clean face's vacuum level, in eV", "methods_and_checks": ["Plane-wave PAW DFT in VASP 6.6.1, as the difference of total energies with and without a core hole, corrected on a surface for the hole's periodic images. Each functional takes the same structure, which r²SCAN+rVV10 in our DFT code relaxed, mostly from a learned potential's proposal. Each element's binding energies are tied to one measured line, so the functionals' agreement on their size shows little, and it's their changes between members that test them. The runs have a frozen core, and on our test molecules r²SCAN's 2p shifts of Al, Si, P and S were on average 6 to 7% larger than all-electron PySCF's, by up to 0.6 eV, and some metals' were off by as large a share or more. A small shift whose initial- and final-state parts nearly cancel can be off by a larger one. A member with unlike atoms of an element gives the sort that its note names. Unless the quantity names an element, that atom can be of another element from one member to the next, as the one that binds comes first. Outside metals each face has its own zero, its vacuum level, so a change of binding energy between faces includes that of their potentials, and spectra wouldn't show it as it stands. Members can differ in their site and coverage, and their own records have the known errors."], "members": [{"member": "MeOH", "note": "1s of C in MeOH, bonded to 3 H and O; its own record has a doubt. Its energy was slow to settle, probably as electrons drifted into a level that the hole pulls down, so every functional's value may include some or all of that transfer.", "HSE06": 291.76, "PBEsol": 291.56}, {"member": "EtOH", "note": "1s of C in EtOH, bonded to 2 H, O and C; its own record has a doubt. Its energy was slow to settle, probably as electrons drifted into a level that the hole pulls down, so every functional's value may include some or all of that transfer.", "HSE06": 291.82, "PBEsol": 291.65}, {"member": "iPrOH", "note": "1s of C in iPrOH, bonded to H, O and 2 C; its own record has a doubt. Its energy was slow to settle, probably as electrons drifted into a level that the hole pulls down, so every functional's value may include some or all of that transfer.", "HSE06": 291.76, "PBEsol": 291.63}]}]}